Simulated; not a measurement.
{"formula": "ZrOS", "space_group": "P2_13", "property": "point defect", "of": {"defect": "Cl on O's site"}, "method": {"name": "HSE06 supercell at one k-point, with the atoms held where r²SCAN left them after a search in PBEsol, and corrected for its size", "program": "VASP 6.6.1, with our DFT code for the band gap and the permittivities, and pydefect 0.10.1 for the correction", "known_error": "Twenty donors' levels were 0.13 eV from measured ones on average, but the eight deeper than 0.1 eV were 0.3 off and the worst 1.2."}, "notes": ["Only the nearest neighbours are listed, so longer bonds may be left out.", "The remaining notes are on the crystal's structure and ground state.", "The gap in r²SCAN is typically 20 to 30% too narrow, by our tests."], "caution": "Some of these results are doubtful; see the notes after them.", "structure": {"cell": {"a": 5.723}, "sites": [["Zr", "4a", 0.3213, 0.3213, 0.3213], ["O", "4a", 0.905, 0.905, 0.905], ["S", "4a", 0.5821, 0.5821, 0.5821]], "relaxed_in": "r²SCAN", "starting_structure": "a measured one from the Crystallography Open Database"}, "values": {"host_band_gap_eV": 3.54, "stable_charges": [1, 0], "transition_levels": [{"charges": "+1/0", "above_valence_band_eV": null, "below_conduction_band_eV": null}]}, "ground_state": {"method": "r²SCAN", "program": "our DFT code", "energy_above_hull_meV_per_atom": 0, "magnetic_order": "none"}, "notes_on_the_results": {"notes": ["Charges from +1 to −3 were calculated, in a supercell of 48 atoms whose images lie 9.9 Å apart. There, at one mean-value k-point, away from Γ, VASP relaxed 16 defect structures with PBEsol, and then, with r²SCAN, the best at each charge that the defect held. A relaxation stops, often at its first step in the second functional, once it is predicted to gain under 4 meV more in the first or 8 meV in the second, and that gain is counted. One that runs out of steps may have up to 50 meV left. The size correction (after Kumagai and Oba) uses a static permittivity of 16.9.", "VASP then ran HSE06 on three of the defect's structures and on the perfect cell, with the atoms held. Those are the states that were stable in r²SCAN or might become so, and the hybrid hasn't tested any other charge. The valence-band top is the perfect cell's highest level, moved by r²SCAN's step from its k-point to the true top, and the gap of 3.5 eV is HSE06's by our DFT code.", "A carrier is widely spread in the hybrid. In so small a cell its exchange with itself and the size correction then make its level too deep, so that isn't settled.", "As the Fermi level rises through the gap, the defect's charge goes from +1 to 0. (+1/0) isn't settled, and came out 3.16 eV above the valence-band top and 0.38 eV below the conduction-band bottom. No negative state was found to be stable in the gap.", "Counting from the valence-band top, the study from r²SCAN's energies, in the same gap, has (+1/0) at 3.29 eV.", "At a charge of +1, it has 3 Zr at 2.46 Å and 3 S at 2.97 Å, where O had 3 Zr at 2.09 Å and 3 S at 2.97 Å. At a charge of 0, with one unpaired electron and 38% of the atoms' spin on two Zr, it has 3 Zr at 2.45 Å and 3 S at 2.97 Å, where O had 3 Zr at 2.09 Å and 3 S at 2.97 Å.", "At a charge of 0 a carrier has a wide orbital, which in so small a cell gains up to 0.17 eV too much by exchange with itself, so it may be bound that much less.", "At a charge of −1 the extra electrons spread widely from each of the search's usual starting structures that settled in PBEsol, whose conduction band lies too low. So three distorted starting structures were relaxed again at a k-point where that band lies 0.38 eV higher. The lowest structure that kept those electrons localised gave no such state back at the usual k-point, with its atoms held. A DX centre isn't ruled out.", "HSE06 often makes so wide a gap too narrow, by a few tenths of an eV or, in the widest, by over 2 eV, so levels may lie further from one edge or both than is given, and one just inside the true gap may be missed.", "The remaining notes are on the crystal's structure and ground state.", "An estimate puts this formula's other structure higher. It rests on a stored DFT result in our DFT code's r²SCAN+rVV10, shifted by a fit to the scale of our DFT code's r²SCAN. Only the shift depends on a structure that a learned potential relaxed."]}, "run_times": {"this_property": ["Our DFT code, r²SCAN single point (12 atoms, 54 k-points): 7 s on 4 vCPUs (AMD EPYC).", "Our DFT code, HSE06 single point with band energies (12 atoms, 54 k-points, bands at 3 k-points): 35 s on 16 vCPUs (AMD EPYC).", "Our DFT code, r²SCAN single point with band energies (12 atoms, 5×5×5 k-mesh, bands at 4 k-points): 8 s on 4 vCPUs (AMD EPYC).", "Our DFT code, r²SCAN DFPT Γ-point phonons, permittivity and Born charges with their ground state (12 atoms, 54 k-points, further k-points of its own for the field's response): 15 s on 16 vCPUs (AMD EPYC).", "pydefect, finite-size charge corrections, 22 runs: 2 to 3 s each on 4 vCPUs (Intel Xeon), summing to 47 s.", "Its runs, timed or not, include those on the perfect crystal, and the semilocal search for the defect's structures."]}}